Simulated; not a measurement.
{"formula": "AgGaGeO4", "space_group": "I-4", "property": "band gap", "method": {"name": "HSE06, without phonons or spin–orbit coupling, but for the values that name the coupling", "program": "dft", "known_error": "In our tests on 80 compounds of Cu or Ag, HSE06 missed the measured gap by 0.35 eV on average, and was usually too narrow."}, "notes": ["HSE06's band edges were sought on its k-mesh, at points where the ground state's bands lie at or near their edges, and where its own levels pointed to a narrower gap. So a place that symmetry doesn't fix is usually taken from those bands, and is only rough.", "Coordinates of k are in the reciprocal axes of the conventional cell."], "structure": {"cell": {"a": 5.148, "c": 7.786}, "sites": [["Ag", "2a", 0, 0, 0], ["Ga", "2b", 0, 0, 0.5], ["Ge", "2c", 0, 0.5, 0.25], ["O", "8g", 0.1525, 0.2603, 0.3738]], "relaxed_in": "r²SCAN", "starting_structure": "a calculated one from the Alexandria database"}, "values": {"band_gap_eV": 2.92, "gap_type": "indirect", "valence_top_at": "near k = (0.1, 0.64, 0)", "conduction_bottom_at": "Γ", "least_direct_gap_eV": 3.32, "least_direct_gap_at": "Γ", "band_gap_with_spin_orbit_eV": 2.86}, "ground_state": {"method": "r²SCAN", "program": "dft", "energy_above_hull_meV_per_atom": 67, "band_gap_eV": 1.62, "magnetic_order": "none"}, "notes_on_the_results": {"notes": ["The gap with spin–orbit coupling is HSE06's, less the 0.06 eV that the coupling takes from the gap in r²SCAN on this structure."]}, "run_times": {"this_property": ["HSE06 single point with band energies (7 atoms, 5×5×5 k-mesh, bands at 5 k-points): 20 s on 16 vCPUs (AMD EPYC).", "r²SCAN+SOC single point with band energies (7 atoms, 5×5×5 k-mesh, with a search for the band edges over many further k-points): 9 s on 16 vCPUs (AMD EPYC).", "Together these used 7.7 vCPU-minutes.", "Of these, the runs added for a study of the band edges with spin–orbit coupling (methods run: r²SCAN+SOC) used 2.4 vCPU-minutes.", "A calculation may also rest on runs that weren't added for it."]}}